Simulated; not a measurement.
{"formula": "Li2PrCoH8", "space_group": "P-3m1", "property": "orbital make-up of the electronic states", "method": {"name": "r²SCAN, with Löwdin's projections of the states", "program": "our DFT code", "known_error": "In our tests on 61 crystals, our DFT code and VASP agreed within 0.05 eV on a centre and 1 point on a share nine times in ten, but another choice of orbitals often changes a share by 10 to 60% of itself, and typically moves a centre by 0.1 eV, or by 0.3 for an early metal's d and 0.7 for a metal's p."}, "notes": ["Our DFT code projects the states on free atoms' orbitals, made orthogonal by Löwdin's method, and our own script averages over energy, so counts and shares are approximate.", "A shell's centre is the mean energy of the middle 80% of its filled states, over all its element's atoms, and its marks are the means around their 10% and 90% points. Its count includes its share of the bonds, so a formally empty shell has one too.", "Energies are from the valence-band top, and states are counted down to −12 eV, or −17 for Pr 5d. A shell may have gaps between its marks, so its centre is a mean and needn't be a level. Weight in a distant band can pull a mark far out, and the centre too.", "The shares of the highest filled and the lowest empty state are means over any states that are degenerate with them. Those within 0.3 eV can differ, since a flatter band nearby can outweigh that state.", "The rest of the states lies in shells that aren't named, such as most elements' outer s, or in no orbital, as between the atoms. Most metals' empty p shells aren't projected on, so their neighbours' counts and shares take in part of that weight.", "The d shell of Pr is wide enough to take in part of the neighbours' states, so its weight in the filled states can be too high.", "The remaining notes are on the crystal's structure and ground state.", "Pr is calculated as trivalent, with its 4f electrons held in the core, so their moment and levels are left out. Its PAW file is pslibrary's, regenerated with an added f projector that was set by agreement with VASP.", "The gap in r²SCAN is typically 20 to 30% too narrow, by our tests."], "values": {"filled_shells": {"Pr 5d": {"electrons_per_atom": 1.8, "centre_eV": -2.69, "lower_mark_eV": -4.7, "upper_mark_eV": -1.3}, "Co 3d": {"electrons_per_atom": 8.0, "centre_eV": -1.45, "lower_mark_eV": -3.8, "upper_mark_eV": -0.8}, "H 1s": {"electrons_per_atom": 1.3, "centre_eV": -3.14, "lower_mark_eV": -5.9, "upper_mark_eV": -1.6}}, "shares_within_0.3_eV_of_the_valence_band_top_percent": {"H 1s": 86, "Pr 5d": 6, "Co 3d": 4, "the rest": 3}, "shares_within_0.3_eV_of_the_conduction_band_bottom_percent": {"Co 3d": 43, "Pr 5d": 42, "H 1s": 11, "the rest": 3}, "shares_of_the_highest_filled_state_percent": {"H 1s": 97, "the rest": 3}, "shares_of_the_lowest_empty_state_percent": {"Co 3d": 48, "Pr 5d": 41, "H 1s": 8, "the rest": 3}}, "structure": {"cell": {"a": 4.372, "c": 6.057}, "sites": [["Li", "2d", "1/3", "2/3", 0.3926], ["Pr", "1a", 0, 0, 0], ["Co", "1b", 0, 0, 0.5], ["H", "2d", "1/3", "2/3", 0.0583], ["H", "6i", 0.1618, 0.8382, 0.6475]], "relaxed_in": "r²SCAN", "starting_structure": "a calculated one from the Alexandria database"}, "ground_state": {"method": "r²SCAN", "program": "our DFT code", "energy_above_hull_meV_per_atom": 0, "magnetic_order_without_4f_moments": "none"}, "run_times": {"this_property": ["Our DFT code, r²SCAN single point with density of states (12 atoms, 196 k-points, 2,025-point k-mesh for the density of states): 11 s on 16 vCPUs (Intel Xeon)."]}}